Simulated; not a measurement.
{"formula": "AgUNbO6", "space_group": "P-31c", "property": "electric field gradients and quadrupole couplings", "method": {"name": "r²SCAN", "program": "dft", "known_error": "In our tests on 74 crystals, 83 quadrupole couplings of various elements lay typically 10% from the measured ones, and within 25% four times in five, though small ones can be far off."}, "notes": ["The gradients are for atoms at rest. Vzz is the tensor's principal value of largest size. A coupling is the size of eQVzz/h, for the isotope's tabulated quadrupole moment Q (Stone, IAEA, INDC(NDS)-0833, 2021). The gradients are calculated with harder PAW data than usual, which can change the gradients at elements other than U by about a tenth.", "Spin–orbit coupling is left out, which can move the gradients at and beside U. In our tests it moved some heavy elements' by next to nothing, and Bi's in Bi₂Se₃ by over half.", "The remaining notes are on the crystal's structure and ground state.", "Where empty 5f levels set the gap, that in r²SCAN can be far narrower than a hybrid functional's, and we haven't tested it against measurement.", "With spin–orbit coupling a gap in r²SCAN is usually too narrow, so it needn't be nearer the real one than the gap without."], "structure": {"cell": {"a": 5.545, "c": 9.662}, "sites": [["Ag", "2b", 0, 0, 0], ["U", "2c", "1/3", "2/3", 0.25], ["Nb", "2d", "2/3", "1/3", 0.25], ["O", "12i", 0.0118, 0.3803, 0.6408]], "relaxed_in": "r²SCAN", "starting_structure": "a calculated one from the Alexandria database"}, "values": {"sites": {"Ag": {"Vzz_1e21_V_per_m2": 1.25, "asymmetry": 0.0}, "U": {"Vzz_1e21_V_per_m2": 44.5, "asymmetry": 0.0, "Vzz_axis": "along c"}, "Nb": {"Vzz_1e21_V_per_m2": 4.44, "asymmetry": 0.0, "isotope": "93Nb", "quadrupole_coupling_size_MHz": 34.4, "highest_NQR_line_MHz": 5.73}, "O": {"Vzz_1e21_V_per_m2": -1.94, "asymmetry": 0.72, "isotope": "17O", "quadrupole_coupling_size_MHz": 1.2, "highest_NQR_line_MHz": 0.333}}}, "ground_state": {"method": "r²SCAN", "program": "dft", "energy_above_hull_meV_per_atom": 53, "magnetic_order": "none"}, "run_times": {"this_property": ["r²SCAN single point with electric field gradients (18 atoms, 196 k-points, 800 eV cutoff): 28 s on 4 vCPUs (AMD EPYC)."]}}